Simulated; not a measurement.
{"formula": "La3Rh3Ga2", "space_group": "Cmcm", "property": "plasma frequency and Fermi velocity", "method": {"name": "r²SCAN", "program": "The DFT code and BoltzTraP2 26.3.1", "known_error": "In our tests on 28 metals, its plasma frequencies missed the measured ones by 13% in the median and were mostly too high, most of all in the magnets Fe and FeSn, at 1.7 and 2.6 times the measured."}, "notes": ["BoltzTraP2 interpolated the bands from 1840 irreducible k-points. The sums over the Fermi surface are at 300 K, without spin–orbit coupling. The plasma frequency is Drude's, unscreened. All electrons are taken to have one mean free path λ, which isn't calculated. Correlations that make electrons heavier are left out."], "structure": {"cell": {"a": 4.077, "b": 12.298, "c": 14.167}, "sites": [["La", "4c", 0, 0.1541, 0.25], ["La", "8f", 0, 0.4208, 0.1106], ["Rh", "4c", 0, 0.8173, 0.25], ["Rh", "8f", 0, 0.1068, 0.0421], ["Ga", "8f", 0, 0.2773, 0.5785]], "relaxed_in": "r²SCAN", "starting_structure": "a calculated one from the Alexandria database"}, "values": {"plasma_frequency_eV": 2.57, "rms_fermi_velocity_1e5_m_per_s": 3.5, "resistivity_times_mean_free_path_1e-16_ohm_m2": 28.1, "lowest_plasma_frequency_eV": 1.65, "highest_plasma_frequency_eV": 3.58, "resistivity_times_mean_free_path_along_best_axis_1e-16_ohm_m2": 15.4, "resistivity_times_mean_free_path_along_worst_axis_1e-16_ohm_m2": 58.8}, "ground_state": {"method": "r²SCAN", "program": "dft", "energy_above_hull_meV_per_atom": 44, "magnetic_order": "none"}, "notes_on_the_results": {"notes": ["The plasma frequency is 3.58 eV along a, 2.06 along c and 1.65 along b, with a root mean square of 2.57. On their own k-mesh, these sums have 0.46 states per eV and atom at the Fermi level.", "The resistivity times λ is 15.4 × 10⁻¹⁶ Ω m² along a, 40.5 along c and 58.8 along b, with a harmonic mean of 28.1."]}, "run_times": {"this_property": ["r²SCAN single point with band energies, 10 runs (16 atoms, 180 k-points): from 17 s (bands at 54 k-points) to 75 s (bands at 740 k-points) on 16 vCPUs (AMD EPYC), summing to 7.4 min.", "BoltzTraP2, band interpolation and Boltzmann transport, 5 runs (16 atoms, 11 bands): from 3 s (303 irreducible k-points) to 21 s (1,840 irreducible k-points) on 4 vCPUs (AMD EPYC), summing to 38 s.", "Together these used 2.0 vCPU-hours."]}}